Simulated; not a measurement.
{"formula": "RbCuPtCl6", "space_group": "P312", "property": "spin–orbit splittings at the band edges", "method": {"name": "r²SCAN with spin–orbit coupling", "program": "dft", "known_error": "In our tests on 11 semiconductors with no atom heavier than tellurium, r²SCAN's split-off energies were typically 5% under the measured ones (in Carrier and Wei, arXiv:cond-mat/0403409), while its gaps are usually too narrow, and its spin splittings have had only one test against measurement (Sakano et al., arXiv:1205.3005)."}, "notes": ["The bands, and so the gap, were made self-consistent with spin–orbit coupling, with no atom moved.", "Coordinates of k are in the reciprocal axes of the conventional cell.", "The remaining notes are on the crystal's structure and ground state.", "r²SCAN binds monovalent Cu in halides too weakly against divalent Cu and the metal, by 0.3 to 0.5 eV for each Cu atom in our tests against measurement. So it makes the real CuCl, CuBr and CuI unstable, and halides with less Cu too stable.", "r²SCAN+rVV10 puts Cu's and Ag's filled d levels too high, so such a compound's gap is typically 1 to 2 eV too narrow, and can close."], "structure": {"cell": {"a": 6.34, "c": 7.156}, "sites": [["Rb", "1a", 0, 0, 0], ["Cu", "1d", "1/3", "2/3", 0.5], ["Pt", "1f", "2/3", "1/3", 0.5], ["Cl", "6l", 0.3748, 0.0178, 0.6855]], "relaxed_in": "r²SCAN+rVV10", "starting_structure": "a calculated one from the Alexandria database"}, "values": {"r²SCAN_gap_without_the_coupling_eV": 0.37, "r²SCAN_gap_with_the_coupling_eV": 0.37, "valence_top_at": "near k = (0.31, 0.31, 0.14)", "conduction_bottom_at": "near k = (0.67, −0.33, 0.25)", "valence_spin_splitting_meV": 7, "conduction_spin_splitting_meV": 21}, "ground_state": {"method": "r²SCAN+rVV10", "program": "dft", "energy_above_hull_meV_per_atom": 116, "magnetic_order": "none"}, "notes_on_the_results": {"notes": ["Without the coupling, neither edge is a threefold level that lies clear of the other bands, so no split-off energy is given.", "Spins at the valence edge: the band's two branches lie 6.6 meV apart. The edge is a valley away from the k-points at which time reversal makes them meet, so it has no linear coefficient.", "Spins at the conduction edge: the band's two branches lie 21 meV apart, with their spins along [0 0 1]. The edge is a valley away from the k-points at which time reversal makes them meet, so it has no linear coefficient. Of such points the band comes nearest to the edge at L, 58 meV higher, near which its branches part by 2αk, with α of 0.16 eV Å roughly along [0 1 0] and next to nothing across it."]}, "run_times": {"this_property": ["r²SCAN single point, 2 runs (9 atoms): 9 s (4×4×4 k-mesh) and 21 s (192 k-points) on 4 vCPUs (Intel Xeon).", "r²SCAN single point with band energies (9 atoms, 5×5×5 k-mesh, bands at 96 k-points): 12 s on 16 vCPUs (Intel Xeon).", "r²SCAN single point with band energies (9 atoms, 5×5×5 k-mesh, bands at 54 k-points): 31 s on 4 vCPUs (Intel Xeon).", "r²SCAN+SOC single point with band energies (9 atoms, 81 k-points, with a search for the band edges over many further k-points): 32 s on 16 vCPUs (Intel Xeon).", "Together these used 16 vCPU-minutes."]}}